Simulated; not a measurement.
{"formula": "Li6CaCl8", "space_group": "Fm-3m", "property": "spin–orbit splittings at the band edges", "method": {"name": "r²SCAN with spin–orbit coupling", "program": "dft", "known_error": "In our tests on 11 semiconductors with no atom heavier than tellurium, r²SCAN's split-off energies were typically 5% under the measured ones (in Carrier and Wei, arXiv:cond-mat/0403409), while its gaps are usually too narrow, and its spin splittings have had only one test against measurement (Sakano et al., arXiv:1205.3005)."}, "notes": ["The bands, and so the gap, were made self-consistent with spin–orbit coupling, with no atom moved.", "The crystal has an inversion, which with time reversal keeps every level twofold, so no band's spins are split.", "The remaining notes are on the crystal's structure and ground state.", "The gap of a halide in r²SCAN is typically 25 to 35% too narrow, by our tests."], "structure": {"cell": {"a": 10.447}, "sites": [["Li", "24d", 0, 0.25, 0.25], ["Ca", "4a", 0, 0, 0], ["Cl", "8c", 0.25, 0.25, 0.25], ["Cl", "24e", 0.2545, 0, 0]], "relaxed_in": "r²SCAN", "starting_structure": "a calculated one from the Alexandria database"}, "values": {"r²SCAN_gap_without_the_coupling_eV": 6.87, "r²SCAN_gap_with_the_coupling_eV": 6.83, "valence_top_at": "Γ", "conduction_bottom_at": "Γ", "valence_split_off_energy_eV": 0.13, "valence_spin_splitting_meV": 0, "valence_spin_splitting_coefficient_α_eV_Å": 0, "conduction_spin_splitting_meV": 0, "conduction_spin_splitting_coefficient_α_eV_Å": 0}, "ground_state": {"method": "r²SCAN", "program": "dft", "energy_above_hull_meV_per_atom": 34, "magnetic_order": "none"}, "notes_on_the_results": {"notes": ["Without the coupling, the valence edge at Γ is a threefold level. With it, the edge there is fourfold, counting spins, and a twofold level lies 128 meV lower, which is the split-off energy.", "Without the coupling, the conduction edge isn't a threefold level that lies clear of the other bands, so it gets no split-off energy."]}, "run_times": {"this_property": ["r²SCAN+SOC single point with band energies (15 atoms, 3×3×3 k-mesh, with a search for the band edges over many further k-points): 5 s on 16 vCPUs (AMD EPYC)."]}}